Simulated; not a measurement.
{"formula": "LaFe2SnO6", "space_group": "P1", "property": "refractive index and optical absorption", "method": {"name": "r²SCAN+U by independent particles, moved to HSE06's gap, without excitons, local fields, phonons or spin–orbit coupling", "program": "dft", "known_error": "We have no test on magnets, and in our tests on 54 other crystals with direct gaps over 1.2 eV, it missed the refractive index measured below the gap by 3% on average."}, "notes": ["In a magnet one shift for all transitions is crude, and those within an ion's own shell, which colour many such crystals, are missing. r²SCAN+U misplaces the f levels of La, so the transitions from or to them are unreliable.", "The onsets share the error of HSE06's gap. In our tests on 44 magnetic insulators of 3d metals, HSE06 missed the measured gap, mostly an edge of absorption, by 0.7 eV on average, and was usually too wide.", "The remaining notes are on the crystal's structure and ground state.", "In our tests on oxides, the gap in r²SCAN with a U missed measured ones by 0.5 eV on average, and was about as often too wide as too narrow.", "r²SCAN+U can choose the wrong magnetic order, or give one to a crystal that really has none."], "caution": "The crystal's structure or ground state is in some doubt; see the notes after the results.", "structure": {"cell": {"a": 5.412, "b": 5.415, "c": 5.744, "alpha": 116.78, "beta": 91.15, "gamma": 119.84}, "sites": [["La", "1a", 0, 0, 0], ["Fe", "1a", 0.2243, 0.4511, 0.6675], ["Fe", "1a", 0.7428, 0.4782, 0.1989], ["Sn", "1a", 0.5261, 0.0558, 0.572], ["O", "1a", 0.1273, 0.5861, 0.397], ["O", "1a", 0.3912, 0.3307, 0.8762], ["O", "1a", 0.4425, 0.2806, 0.4021], ["O", "1a", 0.5481, 0.9327, 0.8683], ["O", "1a", 0.8255, 0.967, 0.4013], ["O", "1a", 0.9435, 0.4932, 0.8649]], "relaxed_in": "r²SCAN+U (U = 2.5 eV on Fe)", "starting_structure": "a calculated one from the Alexandria database"}, "values": {"refractive_index_at_long_wavelengths": 2.15, "electronic_permittivity": 4.63, "refractive_index_at_589_nm": 2.24, "refractive_index_at_589_nm_by_polarisation": {"perpendicular to the ab plane": 2.19, "at 48° from b": 2.27, "at 18° from a": 2.27}, "birefringence_at_long_wavelengths": 0.074, "birefringence_at_589_nm": 0.085, "abbe_number": null, "onset_of_direct_absorption_at_1_per_μm_eV": 3.14, "onset_above_band_gap_eV": 1.4, "onset_of_direct_absorption_at_10_per_μm_eV": 3.45, "direct_absorption_at_589_nm_per_μm": 0, "efficiency_of_an_ideal_solar_cell_0.5_μm_thick_by_direct_absorption_percent": 2.1}, "ground_state": {"method": "r²SCAN+U", "program": "dft", "energy_above_hull_meV_per_atom": 86, "magnetic_order": "ferrimagnetic"}, "notes_on_the_results": {"notes": ["Every transition is moved up by 0.51 eV, which makes the least direct gap 2.56 eV, as in HSE06. The band gap in HSE06 is 1.74 eV, and without a phonon or the flip of a spin nothing is absorbed between the two.", "The transition across r²SCAN+U's least direct gap, at Γ, is weak: its Kane energy 2|p|²/m is 0.02 eV, as a mean over polarisations. The first transition at that point whose mean Kane energy is 1 eV or more lies 2.00 eV higher.", "Direct absorption that is under 1 per μm, but can still matter in a thick piece, begins at the least direct gap of 2.56 eV.", "Some polarisation reaches 1 per μm at 3.04 eV, and at 3.30 eV all of them do, a spread of 0.26 eV. The first polarisation lies at 5° from a and the last perpendicular to the ab plane, 86° apart.", "Up to 10 eV, the mean ε₂, smoothed by 0.1 eV, has 5 peaks, of which the lowest in energy and the most prominent are 2.0 at 3.6 eV, 3.3 at 4.5 eV, 3.9 at 6.2 eV and 4.2 at 8.5 eV.", "The mean index rises by 0.0849 from 656 to 486 nm, for an Abbe number of 14.7, which doesn't count, since the crystal absorbs at or near those wavelengths.", "Sunlight (AM1.5G) offers 21.5 mA/cm² above the band gap of 1.74 eV, of which a film 500 nm thick on a mirror, with no reflection at its front, absorbs 1.7 by direct transitions. With only the radiative loss of a perfect absorber with that gap, a film's efficiency would be 2.1%.", "The remaining notes are on the crystal's structure and ground state.", "The lowest calculated mixture of competing phases rests on the fitted energy of Fe, with which that metal's compounds are usually off by 0.1 eV for each of its atoms, and seldom by over 0.3. Alloys and other metal-rich compounds of Fe are left out in r²SCAN+U, and one of them might lower the mixture."]}, "run_times": {"this_property": ["HSE06 single point with band energies, 2 runs (10 atoms, 60 k-points, bands at 6 k-points, spin-polarised): 51 to 52 s each on 16 vCPUs (AMD EPYC).", "PBEsol+U single point, 2 runs (10 atoms, 3×3×3 k-mesh, spin-polarised): 10 s each on 4 vCPUs (AMD EPYC).", "PBEsol+U search for the lowest filling of the orbitals (10 atoms, 3×3×3 k-mesh, spin-polarised, light settings): 35 s on 4 vCPUs (AMD EPYC).", "r²SCAN+U single point with independent-particle optics (10 atoms, 7×7×7 k-mesh, 98 bands, k·p interpolation between the k-points, spin-polarised): 87 s on 16 vCPUs (AMD EPYC).", "r²SCAN+U single point with independent-particle optics (10 atoms, 7×7×7 k-mesh, 1 k-point for the optics, 37 empty bands, spin-polarised): 87 s on 16 vCPUs (AMD EPYC).", "Together these used 78 vCPU-minutes."]}}